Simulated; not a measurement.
{"formula": "CsPtIO6", "space_group": "P312", "property": "effective masses", "method": {"name": "r²SCAN without spin–orbit coupling or phonons, as the bare bands' conductivity masses, averaged over each edge's carriers at 300 K", "program": "The DFT code and BoltzTraP2 26.3.1"}, "notes": ["A carrier's mass is the harmonic mean over directions.", "The distance to the next band is the least at one k-point, among the states within 0.1 eV of the edge.", "Spin–orbit coupling on its heavy atoms can change the masses markedly.", "Coordinates of k are in the reciprocal axes of the conventional cell.", "The remaining notes are on the crystal's structure and ground state.", "In our tests on compounds of Rh, Ir, Pd, Pt or Au with oxygen or a halogen, the gap in r²SCAN was typically 30 to 50% narrower than HSE06's, which may itself be too wide.", "With spin–orbit coupling a gap in r²SCAN is usually too narrow, so it needn't be nearer the real one than the gap without."], "caution": "Some of these results are doubtful; see the notes after them.", "values": {"electron_mass_mₑ": 1.9, "electron_masses_by_direction_mₑ": {"in the ab plane": 1.4, "along c": 5.7}, "electron_density_of_states_mass_mₑ": 3.1, "effective_density_of_conduction_states_at_300_K_per_cm3": 1.4e+20, "conduction_bottom_at": "near k = (0.33, 0.33, 0.11)", "distance_to_the_next_conduction_band_eV": 0.65, "hole_mass_mₑ": 14, "hole_masses_by_direction_mₑ": {"in the ab plane": 11, "along c": 41}, "hole_density_of_states_mass_mₑ": 26, "effective_density_of_valence_states_at_300_K_per_cm3": 3.4e+21, "valence_top_at": "M", "distance_to_the_next_valence_band_eV": 0.12}, "structure": {"cell": {"a": 5.193, "c": 6.858}, "sites": [["Cs", "1a", 0, 0, 0], ["Pt", "1d", "1/3", "2/3", 0.5], ["I", "1f", "2/3", "1/3", 0.5], ["O", "6l", 0.3764, 0.0146, 0.656]], "relaxed_in": "r²SCAN", "starting_structure": "a calculated one from the Open Quantum Materials Database"}, "ground_state": {"method": "r²SCAN", "program": "dft", "energy_above_hull_meV_per_atom": 3, "magnetic_order": "none"}, "notes_on_the_results": {"notes": ["HSE06 puts the valence top near k = (0.51, −0.26, 0.07), so the holes' masses may differ from these."], "on_the_method": {"known_error": "We have no test on bands as narrow as its holes', whose masses depend strongly on the functional, and whose real carriers often hop as small polarons."}}, "run_times": {"this_property": ["r²SCAN single point with band energies, 3 runs (9 atoms, 81 k-points): from 11 s (bands at 1 k-point) to 21 s (bands at 50 k-points) on 4 vCPUs (Intel Xeon), summing to 46 s.", "r²SCAN single point with band energies, 3 runs (9 atoms, 81 k-points): from 8 s to 22 s (both of those: bands at 320 k-points) on 16 vCPUs, summing to 40 s.", "BoltzTraP2, band interpolation and Boltzmann transport (9 atoms, 5 bands, 283 irreducible k-points): 8 s on 4 vCPUs (AMD EPYC).", "Together these used 14 vCPU-minutes."]}}